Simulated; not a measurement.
{"formula": "Y4CO2N", "space_group": "I4/mmm", "property": "Bader charges", "method": {"name": "r²SCAN, with Bader's analysis of the density", "program": "our DFT code", "known_error": "In our tests on over 100 crystals, our DFT code's and VASP's mean charges of an element differed by 0.01 e in the median, and by about 0.3 e at most, in perchlorates, where our DFT code's match a calculation with all the electrons."}, "notes": ["A Bader charge is not an oxidation state: in a salt it's usually smaller, and in an alloy it also counts how the atoms share the space.", "Our own script averages the atoms' charges, and gives any maximum of the density on a bond between two like atoms of a non-metal or metalloid to those atoms.", "Electrons between the atoms, as in an electride, count as an atom's unless the density has a maximum there."], "structure": {"cell": {"a": 4.91, "c": 9.736}, "sites": [["Y", "4c", 0, 0.5, 0], ["Y", "4e", 0, 0, 0.2512], ["C", "2a", 0, 0, 0], ["O", "4d", 0, 0.5, 0.25], ["N", "2b", 0, 0, 0.5]], "relaxed_in": "r²SCAN", "starting_structure": "a calculated one from the Alexandria database"}, "values": {"mean_charges_e": {"Y": 1.86, "C": -2.31, "O": -1.55, "N": -2.02}, "mean_basin_volumes_Å3": {"Y": 13.6, "C": 18.9, "O": 13.9, "N": 16.4}}, "ground_state": {"method": "r²SCAN", "program": "our DFT code", "energy_above_hull_meV_per_atom": 28, "magnetic_order": "none"}, "run_times": {"this_property": ["Our DFT code, r²SCAN single point with Bader charges (8 atoms, 800 k-points): 14 s on 4 vCPUs (Intel Xeon)."]}}